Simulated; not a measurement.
{"formula": "Ba2Sn3", "space_group": "Cmce", "property": "optical response and colour of a metal", "method": {"name": "r²SCAN", "program": "dft", "known_error": "In our tests on 21 metals, its reflectance near 633 nm missed the measured one by 4 percentage points in the median, but by 19 to 28 in copper, TiN and AuAl₂, and in an earlier test by 38 in VN."}, "notes": ["The spectrum is that of independent particles, without local fields or spin–orbit coupling. The free electrons' damping isn't calculated, but taken as 0.1 eV. The transitions between bands are smeared by 0.1 eV, and their lifetimes, which would smooth peaks and dips, are left out.", "A reflectance is a flat surface's at normal incidence, and the colour is that of its mirror reflection in daylight. They and ε are means over polarisations. The film is free-standing and has that mean ε, and the sunlight is AM1.5G. The sphere is far smaller than the wavelength, and a value for a range is a mean over photon energy. The dip is the lowest clear local minimum from 390 to 750 nm, and its place is only rough.", "The lowest plasmon is taken as the first energy at which ε₁ rises through zero with an ε₂ under 2, or under 5 if that zero is sharp. The strongest peak of energy loss can lie far higher. Over 8 eV ε₁ often grazes zero, so the plasmon can be many eV wide, and another zero could have counted. Its energy hasn't been tested against measurement."], "structure": {"cell": {"a": 6.635, "b": 11.927, "c": 8.986}, "sites": [["Ba", "8f", 0, 0.1529, 0.4], ["Sn", "4a", 0, 0, 0], ["Sn", "8e", 0.25, 0.3978, 0.25]], "relaxed_in": "r²SCAN", "starting_structure": "a calculated one from the Alexandria database"}, "values": {"unscreened_plasma_energy_of_free_electrons_eV": 3.14, "least_unscreened_plasma_energy_over_polarisations_eV": 1.49, "polarisation_of_plasmon_and_onset": "along a", "lowest_plasmon_eV": 10.48, "interband_onset_eV": null, "reflectance_percent": {"450 nm": 58, "550 nm": 52, "633 nm": 54, "650 nm": 55}, "permittivity_at_633_nm": {"ε1": 0.47, "ε2": 18}, "dip_in_reflectance": {"wavelength_nm": 570, "reflectance_percent": 52}, "interband_ε2": {"0.5 eV": 44, "0.75 eV": 27, "1 eV": 18, "1.25 eV": 14, "1.5 eV": 16, "2 eV": 17, "3 eV": 11, "5 eV": 5.8}, "colour_CIELAB": {"L*": 78, "a*": 2, "b*": -4, "C*": 4}, "sunlight_absorbed_by_an_opaque_piece_percent": 45, "daylight_through_a_10_nm_film_percent": 27, "width_of_hyperbolic_range_eV": 0.0, "absorption_of_a_small_sphere_in_water_um2_per_um3": {"400 to 700 nm": 15, "700 to 1350 nm": 4.1}, "mean_interband_ε2_from_800_to_2500_nm": 22}, "ground_state": {"method": "r²SCAN", "program": "dft", "energy_above_hull_meV_per_atom": 88, "magnetic_order": "none"}, "notes_on_the_results": {"notes": ["The free electrons' plasma energy is 3.14 eV (4.0 along a, 1.5 along b and 3.3 along c). The plasmon is given for light polarised along a, where the crystal conducts best. With the transitions between bands, the lowest plasmon lies at 10.48 eV, where that polarisation's ε₁ rises through zero and ε₂, with the free electrons' part, is 0.38.", "Up to 8 eV, the mean ε₂ of the transitions between bands has a local peak of 22 at 1.8 eV. For light polarised along a, the ε₂ of the transitions between bands is already over 1 at 0.3 eV, the lowest energy that is looked at, so no onset is given. A clear window, in which it stays under 1 just above the plasmon, is looked for only where the plasmon lies under 5 eV.", "At 633 nm, by axis, ε is −7.6 + 14i along a, 11 + 13i along b and −2.1 + 26i along c. Depending on the polarisation, it reflects 61% along a, 41% along b and 59% along c, a contrast of 20 points.", "The absorption of a small sphere of it in water has no strong, clear peak between 0.5 and 5 eV, but rises to 96 μm² per μm³ by 5 eV. The sphere's plasmon needs ε₁ near −3.5 and a small ε₂.", "From 0.43 eV to 3.80 eV, ε₁ is negative for one polarisation and positive for another. But to count as hyperbolic it has to be larger in size than ε₂ in both, and no such range is 0.05 eV wide. Within that stretch it comes nearest at 1.44 eV, where ε is −17 + 21i along a, 16 + 8.3i along b and 17 + 17i along c."]}, "run_times": {"this_property": ["r²SCAN single point with independent-particle optics (10 atoms, 180 k-points, 90-point k-mesh for the optics, 177 bands, k·p interpolation between the k-points): 1.8 min on 4 vCPUs (AMD EPYC)."]}}